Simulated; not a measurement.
{"formula": "C4H14F5N2Sc", "space_group": "Ibam", "property": "large polarons", "method": {"name": "r²SCAN+rVV10, by Fröhlich's model and Feynman's solution of it, from the band masses, the Born charges and the vibrations at Γ, with the response to a field in r²SCAN", "program": "dft", "known_error": "In our tests on six simple semiconductors and halides, the electrons' coupling lay within 20% of the value that follows from measurements in five (listed by Devreese, arXiv:cond-mat/0004497) and was half of it in CuCl (whose measured phonon we took from memory), and holes, edges of d or f bands and compounds of Pb, Bi or Po weren't tested."}, "notes": ["Masses are in electron masses, at the polar phonons' energy from each band edge, and α is the Fröhlich coupling. The model leaves out short-range forces, which can trap a carrier whatever its α.", "Here k is in the reciprocal vectors of the cell that is given.", "The remaining notes are on the crystal's structure and ground state.", "The gap in r²SCAN+rVV10 is typically 20 to 30% too narrow, by our tests."], "values": {"electron_frohlich_coupling": null, "electron_polaron_binding_meV": null, "electron_polaron_mass_m_e": null, "hole_frohlich_coupling": 10.5, "hole_polaron_binding_meV": null, "hole_polaron_mass_m_e": null, "mean_longitudinal_polar_phonon_meV": 46}, "structure": {"cell": {"a": 9.098, "b": 11.274, "c": 8.245}, "sites": [["N", "8j", 0.2127, 0.2837, 0], ["H", "8j", 0.2041, 0.1936, 0], ["H", "16k", 0.0066, 0.3046, 0.1075], ["H", "16k", 0.1386, 0.5, 0.1065], ["H", "16k", 0.2309, 0.1887, 0.3967], ["Sc", "4a", 0, 0, 0.25], ["C", "8j", 0.064, 0.3373, 0], ["C", "8j", 0.0757, 0.4714, 0], ["F", "4c", 0, 0, 0], ["F", "16k", 0.1551, 0.1258, 0.2412]], "relaxed_in": "r²SCAN+rVV10", "starting_structure": "a measured one from the Crystallography Open Database"}, "ground_state": {"method": "r²SCAN+rVV10", "program": "dft", "energy_above_hull_meV_per_atom": 45, "magnetic_order": "none"}, "notes_on_the_results": {"notes": ["ε∞ is 2.30 and ε₀ is 5.96, and 1/ε∞ − 1/ε₀, as a mean over directions, is 0.266. The longitudinal polar modes that screen most lie between 16 and 67 meV. One mean stands for them only roughly.", "Electrons, at Γ: the conductivity mass is 4.8, and α uses ⟨√m⟩² = 9.5, over 2 bands. Summed over the polar modes, α is 15.30, and with a mean phonon of 43 meV the length √(ħ/2mω) is 3.0 Å. The polaron is bound by 1200 meV, and its mass is 15000. With the band's anisotropy, the coupling adds to the polaron's mass, to first order, as α = 29.15 would in a round band. The bands' mixing, which is left out, would make the polaron heavier. By direction and band, the masses run from about 1.5 to 190 or more, so one mass stands for them only roughly. The polaron's binding and mass are unsure, since so strongly coupled a carrier may well trap itself and hop, which a large polaron's model doesn't describe. Many carriers would lie further from the edge than the band was followed, so the conductivity mass and the polaron's mass are rough. None of these numbers for the electrons counts as a value, since in r²SCAN+rVV10 another valley at a point near k = (0.5, 0.49, 0), or a flat stretch of the band, lies within 0.05 eV of their edge, and the model leaves that out.", "Holes, at a point near k = (0, 0, 0.48): the conductivity mass is 4.8, and α uses ⟨√m⟩² = 4.7. Summed over the polar modes, α is 10.55, and with a mean phonon of 47 meV the length √(ħ/2mω) is 4.2 Å. The polaron is bound by 685 meV, and its mass is 990. With the band's anisotropy, the coupling adds to the polaron's mass, to first order, as α = 13.43 would in a round band. By direction and band, the masses run from about 1.9 to 12 or more, so one mass stands for them only roughly. The polaron's binding and mass count as no value, since so strongly coupled a carrier may well trap itself and hop, which a large polaron's model doesn't describe. At Γ the valence bands are within 0.04 eV of this edge, which a parabola with that conductivity mass wouldn't be, so the holes' values are rough.", "Each band within 0.12 eV of an edge is calculated out to 0.4 Å⁻¹ from it, and interpolated smoothly between the calculated directions. The conductivity mass is from the carriers' mean squared speed in those bands, by Boltzmann's weights. Their kT is set to two fifths of the phonons' energy, so that a parabolic band's current would be carried at that energy.", "For the coupling and the range of masses, a band is taken as a parabola in each direction, which understates α and the polaron's mass where it flattens further out. Where it doesn't reach the phonons' energy, the parabola is fitted where it comes nearest to that, and is rough. In the coupling, a split-off band counts by its Boltzmann factor at 300 K, or is left out if it's over 0.04 eV away and flat in some direction. A polaron's mass is the conductivity mass times the factor that Feynman's whole solution gives for the ellipsoid that best fits its band."]}, "run_times": {"this_property": ["r²SCAN+rVV10 finite-difference Γ-point phonons with their ground state (52 atoms, 3×3×3 k-mesh): 2.8 min on 16 vCPUs (AMD EPYC).", "r²SCAN DFPT permittivity and Born charges with their ground state (52 atoms, 3×3×3 k-mesh, further k-points of its own for the field's response): 15 s on 16 vCPUs (AMD EPYC).", "r²SCAN+rVV10 single point with band energies, 5 runs (52 atoms, 3×3×3 k-mesh): from 7 s (bands at 1 k-point) to 17 s (bands at 106 k-points) on 16 vCPUs, summing to 56 s.", "Together these used 64 vCPU-minutes."]}}